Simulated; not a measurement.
{"formula": "SrNb2O6", "space_group": "P2_1/c", "property": "point defect", "of": {"defect": "Nb vacancy", "site": ["Nb", "4e", 0.4765, 0.0336, 0.3573]}, "method": {"name": "HSE06 supercell at one k-point, with the atoms held where r²SCAN left them after a search in PBEsol, and corrected for its size", "program": "VASP 6.6.1, with our DFT code for the band gap and the permittivities, and pydefect 0.10.1 for the correction", "known_error": "This sort of defect wasn't checked systematically, but donors' levels deeper than 0.1 eV were 0.3 eV from measured ones on average, and anion vacancies' 0.5 eV."}, "notes": ["Only the nearest neighbours are listed, so longer bonds may be left out.", "In such a compound of Nb, HSE06's gap may be too wide as well as too narrow, and the levels' depths err with it.", "The remaining notes are on the crystal's structure and ground state.", "In a wide-gap oxide of Ti, V, Nb, Ta, Mo or W, the gap in r²SCAN is typically 0 to 15% below the measured edge of absorption, by our tests."], "caution": "Some of these results are doubtful; see the notes after them.", "values": {"host_band_gap_eV": 4.53, "stable_charges": null, "transition_levels": [{"charges": "+3/+2", "above_valence_band_eV": null, "below_conduction_band_eV": null}, {"charges": "+2/0", "above_valence_band_eV": null, "below_conduction_band_eV": null}, {"charges": "0/-2", "above_valence_band_eV": 2.4, "below_conduction_band_eV": 2.13}, {"charges": "-2/-5", "above_valence_band_eV": null, "below_conduction_band_eV": null}]}, "structure": {"cell": {"a": 7.717, "b": 5.601, "c": 11.046, "beta": 90.32}, "sites": [["Sr", "4e", 0.2499, 0.0352, 0.0391], ["Nb", "4e", 0.0122, 0.5258, 0.144], ["Nb", "4e", 0.4765, 0.0336, 0.3573], ["O", "4e", 0.0336, 0.7187, 0.9743], ["O", "4e", 0.0483, 0.6373, 0.712], ["O", "4e", 0.2486, 0.1408, 0.3711], ["O", "4e", 0.2508, 0.0328, 0.6462], ["O", "4e", 0.4491, 0.6421, 0.7129], ["O", "4e", 0.4668, 0.7195, 0.9743]], "relaxed_in": "r²SCAN", "starting_structure": "a measured one from the Crystallography Open Database"}, "ground_state": {"method": "r²SCAN", "program": "our DFT code", "energy_above_hull_meV_per_atom": 0, "magnetic_order": "none"}, "notes_on_the_results": {"notes": ["Charges from +3 to −5 were calculated, in a supercell of 72 atoms whose images lie 9.5 Å apart. There, at one mean-value k-point, away from Γ, VASP relaxed 87 defect structures with PBEsol, and then, with r²SCAN, the best at each charge that the defect held. A relaxation stops, often at its first step in the second functional, once it is predicted to gain under 4 meV more in the first or 8 meV in the second, and that gain is counted. One that runs out of steps may have up to 50 meV left. The size correction (after Kumagai and Oba) uses a static permittivity of 16 to 51 by axis. Of two sites it is on the one that is lowest at a charge of −5, by 0.04 eV in PBEsol. Its other charges were started only there, and on another site its levels may differ.", "VASP then ran HSE06 on ten of the defect's structures and on the perfect cell, with the atoms held. Those are the states that were stable in r²SCAN or might become so, and the hybrid hasn't tested any other charge. The valence-band top is the perfect cell's highest level, moved by r²SCAN's step from its k-point to the true top, and the gap of 4.5 eV is HSE06's by our DFT code.", "The study in r²SCAN has these doubts. At a charge of +2, but for the move of the valence-band top to HSE06's, holes are bound hardly more deeply than in the perfect crystal, if at all, and may lie on the host. So that charge isn't counted. The closed shell at a charge of +1 came out unstable beside a stable open one, from whose structure it wasn't started. So a lower form or spin of it may have been missed, and its energy and levels aren't settled. That charge may be the lowest in mid-gap, so the energy there isn't settled. Whether a charge more positive than +1 is stable isn't known, since that turns on an energy that this method can't give. The hybrid ran only on its structures, so a level beside a charge of +2 and +1 isn't settled here either.", "A hybrid can put a charge's structures and spins in another order than r²SCAN does, and tends to favour bonds between anions. So any other one that r²SCAN had relaxed was to be repeated too, if by r²SCAN's differences of energy it would come within 0.2 eV of being stable in HSE06, or within 0.8 eV where it has more such bonds than r²SCAN's choice. That added three runs, at a charge of +2 and −1, but none of them changes the stable states.", "As the Fermi level rises through the gap, the defect's charge seems to go from +3 to +2, then 0, then −2, then −5. (+3/+2) isn't settled, and came out 1.44 eV above the valence-band top and 3.09 eV below the conduction-band bottom. (+2/0) isn't settled, and came out 1.61 eV above the valence-band top and 2.92 eV below the conduction-band bottom. It takes more than one electron at once, but there the charge +1 lies 0.09 eV higher, so near that a negative U isn't shown. (0/−2) lies 2.40 eV above the valence-band top and 2.13 eV below the conduction-band bottom. It takes more than one electron at once, but there the charge −1 lies 0.08 eV higher, so near that a negative U isn't shown.", "At a charge of −5, its 6 nearest O (at first 1.87 to 2.17 Å away) move by 0.1 to 0.4 Å outwards. At a charge of −2, with one unpaired electron and 95% of the atoms' spin on two O, its 6 nearest O (at first 1.87 to 2.17 Å away) move by up to 0.5 Å outwards and 0.4 Å inwards, and two O have formed a bond of 1.34 Å. At a charge of 0, with one unpaired electron and 79% of the atoms' spin on two O, one O atom nearby moves 1.7 Å, into the empty site, and then has 2 O at 1.34 to 1.38 Å. At a charge of +2, with one unpaired electron and 85% of the atoms' spin on two O, one O atom nearby moves 1.9 Å, and then has 1 O at 1.30 Å, while one other O atom moves 1.4 Å towards the site, and 4 atoms have between them formed 2 O–O bonds of 1.26 to 1.30 Å. At a charge of +3, one O atom nearby moves 1.8 Å, into the empty site, and then has 2 O at 1.33 to 1.43 Å, while one other O atom moves 1.7 Å, and 5 atoms have between them formed 3 O–O bonds of 1.31 to 1.43 Å.", "At a charge of +1, HSE06 leaves a force of 1.5 eV/Å, net of any in the perfect cell, on an atom of a localised state that misses being stable by 0.09 eV, so that state might gain up to some tenths of an eV by relaxing.", "At a charge of −3 or above, the vacancy's holes can bond the anions around it in many ways. So further starting structures brought those anions together, or moved one towards the empty site. The most promising new structures, if any, were also relaxed in r²SCAN, and count where it finds them clearly lower. A still lower one isn't ruled out. At a charge of −5 the correction for the cell's size is 2.2 eV. It takes the charge as a point, and hasn't been tested here at so high a charge, so what rests on that state is less sure than usual.", "At one or more charges, the potentials at the distant atoms, on which the correction for the supercell's size is aligned, disagree among themselves. So that correction is unusually uncertain there, and the values that it's likeliest to spoil aren't given."]}, "run_times": {"this_property": ["Our DFT code, r²SCAN single point, 2 runs (36 atoms): 22 s (24 k-points) and 54 s (90 k-points) on 4 vCPUs (Intel Xeon 6975P-C).", "Our DFT code, HSE06 single point (36 atoms, 18 k-points): 1.7 min on 16 vCPUs (AMD EPYC 9R45).", "Our DFT code, r²SCAN single point with band energies (36 atoms, 48 k-points, bands at 4 k-points): 35 s on 4 vCPUs (Intel Xeon 6975P-C).", "Our DFT code, r²SCAN DFPT Γ-point phonons, permittivity and Born charges with their ground state (36 atoms, 24 k-points, further k-points of its own for the field's response): 7 s on one H100 GPU.", "pydefect, finite-size charge corrections, 119 runs: 2 to 6 s each on 4 vCPUs, summing to 5.0 min.", "Its runs, timed or not, include those on the perfect crystal, and the semilocal search for the defect's structures."]}}